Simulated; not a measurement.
{"formula": "C12H11CuIN3O", "space_group": "P-1", "property": "effective masses", "method": {"name": "r²SCAN+rVV10 without spin–orbit coupling or phonons, as the bare bands' conductivity masses, averaged over each edge's carriers at 300 K", "program": "The DFT code and BoltzTraP2 26.3.1"}, "notes": ["A carrier's mass is the harmonic mean over directions.", "The distance to the next band is the least at one k-point, among the states within 0.1 eV of the edge.", "A density-of-states mass gives the effective density of states at 300 K, and can lie under the conductivity mass where a band isn't parabolic.", "Spin–orbit coupling on its heavy atoms can change the masses markedly.", "Values are capped at 50 mₑ. A heavier mass is only rough, and the interpolation's noise can make it far too light.", "Coordinates of k are in the reciprocal axes of the conventional cell.", "The remaining notes are on the crystal's structure and ground state.", "r²SCAN binds monovalent Cu in halides too weakly against divalent Cu and the metal, by 0.3 to 0.5 eV for each Cu atom in our tests against measurement. So it makes the real CuCl, CuBr and CuI unstable, and halides with less Cu too stable.", "r²SCAN+rVV10 puts Cu's and Ag's filled d levels too high, so such a compound's gap is typically 0.6 to 1.1 eV too narrow, and can close."], "caution": "Some of these results are doubtful; see the notes after them.", "structure": {"cell": {"a": 8.008, "b": 9.276, "c": 9.716, "alpha": 90.19, "beta": 73.58, "gamma": 64.43}, "sites": [["Cu", "2i", 0.079, 0.0336, 0.0867], ["C", "2i", 0.0149, 0.2328, 0.7567], ["C", "2i", 0.0451, 0.3513, 0.1592], ["C", "2i", 0.0934, 0.4789, 0.1603], ["C", "2i", 0.1286, 0.7963, 0.2967], ["C", "2i", 0.1257, 0.3962, 0.598], ["C", "2i", 0.2299, 0.6971, 0.3819], ["C", "2i", 0.2523, 0.471, 0.0488], ["C", "2i", 0.2513, 0.9756, 0.3213], ["C", "2i", 0.3083, 0.2092, 0.956], ["C", "2i", 0.3407, 0.7433, 0.4419], ["C", "2i", 0.3582, 0.335, 0.9446], ["C", "2i", 0.347, 0.8878, 0.4141], ["O", "2i", 0.2264, 0.2837, 0.4996], ["N", "2i", 0.0189, 0.3857, 0.731], ["N", "2i", 0.1529, 0.2176, 0.0616], ["N", "2i", 0.1467, 0.9303, 0.2606], ["H", "2i", 0.0121, 0.7771, 0.128], ["H", "2i", 0.0864, 0.6442, 0.7651], ["H", "2i", 0.1602, 0.1358, 0.7003], ["H", "2i", 0.1079, 0.5194, 0.5872], ["H", "2i", 0.2233, 0.584, 0.3986], ["H", "2i", 0.2932, 0.5685, 0.0416], ["H", "2i", 0.2596, 0.0858, 0.293], ["H", "2i", 0.3904, 0.0985, 0.8795], ["H", "2i", 0.4188, 0.67, 0.5109], ["H", "2i", 0.4279, 0.9304, 0.461], ["H", "2i", 0.4816, 0.326, 0.8563], ["I", "2i", 0.3038, 0.8214, 0.8492]], "relaxed_in": "r²SCAN+rVV10", "starting_structure": "a measured one from the Crystallography Open Database"}, "values": {"electron_mass_mₑ": 6.4, "electron_masses_by_direction_mₑ": {"at 21° from c": 3.8, "at 21° from b": 7.4, "at 5° from the normal to the bc plane": 15}, "electron_density_of_states_mass_mₑ": 5.4, "effective_density_of_conduction_states_at_300_K_per_cm3": 3.1e+20, "conduction_bottom_at": "zone-boundary point k = (0, 0.5, −0.5)", "distance_to_the_next_conduction_band_eV": 0.01, "hole_mass_mₑ": "over 50", "hole_masses_by_direction_mₑ": {"at 15° from [11−1]": "over 50", "at 14° from [1−10]": "over 50", "at 8° from [111]": "over 50"}, "hole_density_of_states_mass_mₑ": 22, "effective_density_of_valence_states_at_300_K_per_cm3": 2.6e+21, "valence_top_at": "zone-boundary point k = (0, 0.5, −0.5)", "distance_to_the_next_valence_band_eV": 0.02}, "ground_state": {"method": "r²SCAN+rVV10", "program": "dft", "energy_above_hull_meV_per_atom": 222, "magnetic_order": "none"}, "notes_on_the_results": {"notes": ["Holes, whose edge lies at the zone-boundary point k = (0, 0.5, −0.5): 170 mₑ at 15° from [11−1], 190 at 14° from [1−10] and 310 at 8° from [111], with a harmonic mean of 210. Their density-of-states mass, with all bands and valleys, is 21.9 mₑ. At the edge's own wavevector, the next band lies 0.04 eV lower. Among the states within 0.1 eV of the edge, that vertical distance falls to about 0.02 eV."], "on_the_method": {"known_error": "We have no test on bands as narrow as its electrons' and holes', whose masses depend strongly on the functional, and whose real carriers often hop as small polarons."}}, "run_times": {"this_property": ["r²SCAN+rVV10 single point with band energies, 6 runs (58 atoms, 18 k-points): from 10 s (bands at 1 k-point) to 70 s (bands at 320 k-points) on 16 vCPUs (AMD EPYC), summing to 3.6 min.", "BoltzTraP2, band interpolation and Boltzmann transport (58 atoms, 11 bands, 251 irreducible k-points): 5 s on 4 vCPUs (Intel Xeon).", "Together these used 57 vCPU-minutes."]}}